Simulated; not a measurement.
{"formula": "Li4Ca3Si2N6", "space_group": "C2/m", "property": "Raman spectrum", "method": {"name": "harmonic modes at Γ, from force constants, Born charges and Raman tensors by perturbation theory in r²SCAN, with Placzek's formula for a powder's areas at 532 nm and 300 K, off resonance", "program": "The DFT code, with our own scripts for the modes, their symmetries and their areas", "known_error": "In our tests on 40 insulators, half of 110 measured Raman lines were met within 1.4%, and nine in ten within 7%; the line of largest area was the one that is measured strongest in 8 of 10 crystals (whose spectra we took from memory), and no efficiency was set against a measured one."}, "notes": ["Strongest means of largest area. Widths aren't calculated, and a narrow line may stand taller.", "Only a few kinds of bond are examined in naming a mode's motion, so it may also stretch others.", "The remaining notes are on the crystal's structure and ground state.", "The gap in r²SCAN is typically 20 to 30% too narrow, by our tests."], "caution": "Some of these results are doubtful; see the notes after them.", "structure": {"cell": {"a": 5.775, "b": 9.679, "c": 5.958, "beta": 90.55}, "sites": [["Li", "8j", 0.1394, 0.3244, 0.8744], ["Ca", "2a", 0, 0, 0], ["Ca", "4h", 0, 0.1855, 0.5], ["Si", "4i", 0.3818, 0, 0.6693], ["N", "4i", 0.3071, 0, 0.3676], ["N", "8j", 0.2146, 0.3506, 0.2093]], "relaxed_in": "r²SCAN", "starting_structure": "a calculated one from the Materials Project"}, "values": {"lines_allowed_by_symmetry": 21, "strongest_line_cm-1": 583, "strongest_line_percent_of_area": 20, "strongest_line_efficiency_1e-9_per_cm_per_sr": 52, "total_efficiency_1e-9_per_cm_per_sr": 260, "lines": [{"frequency_cm-1": 161, "symmetry": "Bg", "area_percent_of_strongest": 1, "kinetic_energy_and_motion": "Ca 86%"}, {"frequency_cm-1": 176, "symmetry": "Ag", "area_percent_of_strongest": 15, "kinetic_energy_and_motion": "Ca 88%"}, {"frequency_cm-1": 208, "symmetry": "Bg", "area_percent_of_strongest": 11, "kinetic_energy_and_motion": "N 64%, Ca 17%; turns Si₂N₆ groups"}, {"frequency_cm-1": 267, "symmetry": "Bg", "area_percent_of_strongest": 24, "kinetic_energy_and_motion": "N 55%, Ca 27%; turns Si₂N₆ groups"}, {"frequency_cm-1": 289, "symmetry": "Bg", "area_percent_of_strongest": 32, "kinetic_energy_and_motion": "Li 46%, Ca 38%"}, {"frequency_cm-1": 295, "symmetry": "Ag", "area_percent_of_strongest": 39, "kinetic_energy_and_motion": "N 45%, Si 39%; turns Si₂N₆ groups"}, {"frequency_cm-1": 354, "symmetry": "Bg", "area_percent_of_strongest": 13, "kinetic_energy_and_motion": "Li 42%, N 34%, Ca 24%"}, {"frequency_cm-1": 390, "symmetry": "Ag", "area_percent_of_strongest": 9, "kinetic_energy_and_motion": "N 74%, Si 23%; bends Si₂N₆ groups"}, {"frequency_cm-1": 416, "symmetry": "Bg", "area_percent_of_strongest": 8, "kinetic_energy_and_motion": "N 49%, Li 26%, Si 24%; bends Si₂N₆ groups"}, {"frequency_cm-1": 444, "symmetry": "Bg", "area_percent_of_strongest": 8, "kinetic_energy_and_motion": "N 94%; bends Si₂N₆ groups"}, {"frequency_cm-1": 451, "symmetry": "Ag", "area_percent_of_strongest": 41, "kinetic_energy_and_motion": "Li 96%"}, {"frequency_cm-1": 473, "symmetry": "Ag", "area_percent_of_strongest": 28, "kinetic_energy_and_motion": "N 57%, Si 28%"}, {"frequency_cm-1": 502, "symmetry": "Bg", "area_percent_of_strongest": 2, "kinetic_energy_and_motion": "Li 78%"}, {"frequency_cm-1": 522, "symmetry": "Ag", "area_percent_of_strongest": 32, "kinetic_energy_and_motion": "Li 71%, Si 22%"}, {"frequency_cm-1": 566, "symmetry": "Bg", "area_percent_of_strongest": 2, "kinetic_energy_and_motion": "Li 80%"}, {"frequency_cm-1": 566, "symmetry": "Ag", "area_percent_of_strongest": 9, "kinetic_energy_and_motion": "Li 83%"}, {"frequency_cm-1": 583, "symmetry": "Ag", "area_percent_of_strongest": 100, "kinetic_energy_and_motion": "N 43%, Si 40%, Li 17%; bends Si₂N₆ groups"}, {"frequency_cm-1": 611, "symmetry": "Ag", "area_percent_of_strongest": 6, "kinetic_energy_and_motion": "N 92%; bends Si₂N₆ groups"}, {"frequency_cm-1": 682, "symmetry": "Ag", "area_percent_of_strongest": 67, "kinetic_energy_and_motion": "N 87%; stretches Si–N symmetrically"}, {"frequency_cm-1": 887, "symmetry": "Bg", "area_percent_of_strongest": 8, "kinetic_energy_and_motion": "N 65%, Si 34%; stretches Si–N antisymmetrically"}, {"frequency_cm-1": 894, "symmetry": "Ag", "area_percent_of_strongest": 43, "kinetic_energy_and_motion": "N 76%, Si 23%; stretches Si–N symmetrically"}], "optical_modes_by_where_symmetry_allows_them": {"Raman": "11Ag + 10Bg", "infrared": "9Au + 12Bu"}, "mean_electronic_permittivity": 4.61}, "ground_state": {"method": "r²SCAN", "program": "dft", "energy_above_hull_meV_per_atom": 0, "magnetic_order": "none"}, "notes_on_the_results": {"notes": ["The line at 682 cm⁻¹ is 67% as strong as the strongest, so the calculation's error could make them change places.", "In the vibration at 583 cm⁻¹, with the largest move of an atom taken as 0.1 Å, the first-order changes of length include 0.00 to +0.06 Å for Si–N (1.71 to 1.84 Å long, and changing most at 1.84), −0.13 to +0.03 Å for Li–N (1.96 to 2.25 Å long, and changing most at 1.96) and −0.06 to +0.07 Å for Ca–N (2.40 to 2.81 Å long, and changing most at 2.53).", "For the three strongest lines, the sites with at least 15% of the kinetic energy are: Si (40%), N2 (29%) and Li (17%) in the Ag line at 583 cm⁻¹; N1 (84%) in the Ag line at 682 cm⁻¹; N2 (75%) and Si (23%) in the Ag line at 894 cm⁻¹. An element's sites are numbered in the structure's order.", "With a least direct gap of only 2.83 eV in r²SCAN, the Raman strengths are rough, and in our test a gap of 1.2 eV gave ZnO the wrong strongest line. They grow fast as a gap narrows, so any error in the gap shows in them, and a laser of 2.33 eV that is near the real gap, or above it, gives other strengths, by resonance.", "A separate calculation of its harmonic spectrum, by frozen waves, found no imaginary mode at its own wavevectors."]}, "run_times": {"this_property": ["r²SCAN DFPT Γ-point phonons, permittivity and Born charges with their ground state (15 atoms, 96 k-points, further k-points of its own for the field's response): 21 s on 16 vCPUs (AMD EPYC).", "r²SCAN DFPT Raman tensors and χ⁽²⁾ with their ground state (15 atoms, 4×4×4 k-mesh, 5×5×5 k-mesh for the density and further k-points of its own for the field's response): 52 s on 16 vCPUs (Intel Xeon).", "Together these used 19 vCPU-minutes."]}}